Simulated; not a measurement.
{"formula": "Np6PuO12", "space_group": "P-1", "property": "electric field gradients and quadrupole couplings", "method": {"name": "r²SCAN+U (U = 1 eV on Np and 1 eV on Pu)", "program": "dft", "known_error": "In our tests on 74 crystals, none a known magnet or with a U, 83 quadrupole couplings lay typically 10% from the measured ones, but small ones can be far off, and in four salts with nearly degenerate d orbitals Fe's Mössbauer splittings were mostly 1.6 to 3 times too large."}, "notes": ["The gradients are for atoms at rest. Vzz is the tensor's principal value of largest size. A coupling is the size of eQVzz/h, for the isotope's tabulated quadrupole moment Q (Stone, IAEA, INDC(NDS)-0833, 2021). A site's number counts its element's sites in the structure's order.", "Spin–orbit coupling is left out, which can move the gradients at and beside Np and Pu. In our tests it moved some heavy elements' by next to nothing, and Bi's in Bi₂Se₃ by over half.", "The gradients are those of the magnetic state, whose order, uneven filling of the orbitals or slight distortion can give a site a gradient or an asymmetry that the structure's symmetry forbids. Where it makes a site's atoms differ, the largest is given. An NQR line leaves out the hyperfine field of that order, which would split it.", "The remaining notes are on the crystal's structure and ground state.", "The ground state's moments on neptunium and plutonium are the spins alone, without the orbital moments that spin–orbit coupling brings. The real moments on neptunium and plutonium, and their order, may be quite different, or they may vanish.", "r²SCAN+U can choose the wrong magnetic order, or give one to a crystal that really has none.", "With a U, an order of the f orbitals can distort a crystal far more than it really does."], "caution": "Some of these results are doubtful; see the notes after them.", "structure": {"cell": {"a": 6.732, "b": 6.779, "c": 6.8, "alpha": 100.06, "beta": 100.55, "gamma": 99.3}, "sites": [["Np", "2i", 0.1391, 0.3047, 0.6005], ["Np", "2i", 0.2979, 0.6024, 0.1366], ["Np", "2i", 0.398, 0.8617, 0.7008], ["Pu", "1a", 0, 0, 0], ["O", "2i", 0.0643, 0.321, 0.917], ["O", "2i", 0.0699, 0.9264, 0.6689], ["O", "2i", 0.1692, 0.5685, 0.428], ["O", "2i", 0.3257, 0.9204, 0.0629], ["O", "2i", 0.4025, 0.553, 0.8162], ["O", "2i", 0.4277, 0.1796, 0.5765]], "relaxed_in": "r²SCAN+U (U = 1 eV on Np and 1 eV on Pu)", "starting_structure": "a calculated one from the Alexandria database"}, "values": {"sites": {"Np1": {"Vzz_1e21_V_per_m2": null}, "Np2": {"Vzz_1e21_V_per_m2": null}, "Np3": {"Vzz_1e21_V_per_m2": null}, "Pu": {"Vzz_1e21_V_per_m2": null}, "O1": {"Vzz_1e21_V_per_m2": 0.97, "asymmetry": 0.66, "Vzz_axis": "at 61° to its shortest bond (to Np)", "isotope": "17O", "quadrupole_coupling_size_MHz": 0.598, "highest_NQR_line_MHz": 0.168}, "O2": {"Vzz_1e21_V_per_m2": 1.14, "asymmetry": 0.51, "Vzz_axis": "at 53° to its shortest bond (to Np)", "isotope": "17O", "quadrupole_coupling_size_MHz": 0.706, "highest_NQR_line_MHz": 0.202}, "O3": {"Vzz_1e21_V_per_m2": 1.32, "asymmetry": 0.54, "Vzz_axis": "at 52° to its shortest bond (to Np)", "isotope": "17O", "quadrupole_coupling_size_MHz": 0.818, "highest_NQR_line_MHz": 0.233}, "O4": {"Vzz_1e21_V_per_m2": 1.33, "asymmetry": 0.97, "Vzz_axis": "at 77° to its shortest bond (to Np)", "isotope": "17O", "quadrupole_coupling_size_MHz": 0.823, "highest_NQR_line_MHz": 0.219}, "O5": {"Vzz_1e21_V_per_m2": 1.44, "asymmetry": 0.56, "Vzz_axis": "at 33° to its shortest bond (to Np)", "isotope": "17O", "quadrupole_coupling_size_MHz": 0.889, "highest_NQR_line_MHz": 0.253}, "O6": {"Vzz_1e21_V_per_m2": -1.37, "asymmetry": 0.89, "Vzz_axis": "at 61° to its shortest bond (to Np)", "isotope": "17O", "quadrupole_coupling_size_MHz": 0.848, "highest_NQR_line_MHz": 0.228}}}, "ground_state": {"method": "r²SCAN+U", "program": "dft", "energy_above_hull_meV_per_atom": 14, "magnetic_order": "ferromagnetic", "kind_of_order_is_decided_in_this_method": false}, "notes_on_the_results": {"notes": ["In 10²¹ V/m², Vzz comes out as −24.3 (asymmetry 0.97) at Np1, +17.7 (asymmetry 0.66) at Np2, −20.7 (asymmetry 0.78) at Np3 and +66.6 (asymmetry 0.10) at Pu. That isn't given as a value, since the f shell may be partly filled, and this calculation can't be relied on for which of its orbitals are filled.", "By Löwdin's projections, O4's p orbital along the axis of Vzz holds 1.62 electrons, and the two across it 1.63 each on average; O5's p orbital along the axis of Vzz holds 1.61 electrons, and the two across it 1.63 each on average; O6's p orbital along the axis of Vzz holds 1.64 electrons, and the two across it 1.61 each on average. These counts move charge from anions to cations, so they compare only between sites with like neighbours, and to about 0.03 electron. In our tests an imbalance of under 0.2 electron followed the gradient poorly.", "Where the asymmetry is near 1, Vzz's sign and axis say little.", "The remaining notes are on the crystal's structure and ground state.", "The crystal's relaxation began in space group R-3 with 19 atoms in the primitive cell, and didn't keep that symmetry.", "The magnetic order is undecided, since the lowest states are too close to rank with confidence.", "The electrons with a U may settle in several states, and this is the lowest that a search found in this cell.", "The ground state's Fermi level lies about 0.1 eV below a gap of about 0.5 eV, with 1 hole between them for every 19 atoms.", "The crystal comes out as a metal with its U, which suits insulators: a U favours moments, and an order of charges or orbitals that would open a gap can be missed."]}, "run_times": {"this_property": ["r²SCAN+U single point with electric field gradients (19 atoms, 770 k-points, spin-polarised): 16 min on 32 vCPUs (Intel Xeon).", "r²SCAN+U single point with electric field gradients (19 atoms, 360 k-points, spin-polarised): 8.2 min on 16 vCPUs (Intel Xeon).", "r²SCAN+U single point (19 atoms, 360 k-points, spin-polarised): 9.1 min on 16 vCPUs (Intel Xeon).", "Together these used 13 vCPU-hours."]}}